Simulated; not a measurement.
{"formula": "MgMnHfSe4", "space_group": "Imma", "property": "Bader charges", "method": {"name": "r²SCAN, with Bader's analysis of the density", "program": "our DFT code", "known_error": "In our tests on over 100 crystals, our DFT code's and VASP's mean charges of an element differed by 0.01 e in the median, and by about 0.3 e at most, in perchlorates, where our DFT code's match a calculation with all the electrons."}, "notes": ["A Bader charge is not an oxidation state: in a salt it's usually smaller, and in an alloy it also counts how the atoms share the space.", "Our own script averages the atoms' charges, and gives any maximum of the density on a bond between two like atoms of a non-metal or metalloid to those atoms.", "The values leave out spin–orbit coupling.", "The remaining notes are on the crystal's structure and ground state.", "r²SCAN can choose the wrong magnetic order, or give one to a crystal that really has none."], "caution": "The crystal's structure or ground state is in some doubt; see the notes after the results.", "values": {"mean_charges_e": {"Mg": 1.65, "Mn": 1.21, "Hf": 2.15, "Se": -1.25}, "mean_basin_volumes_Å3": {"Mg": 7.0, "Mn": 12.6, "Hf": 13.4, "Se": 34.8}}, "structure": {"cell": {"a": 7.786, "b": 7.83, "c": 11.307}, "sites": [["Mg", "4e", 0, 0.25, 0.641], ["Mn", "4c", 0.25, 0.25, 0.25], ["Hf", "4a", 0, 0, 0], ["Se", "8h", 0, 0.0191, 0.2349], ["Se", "8i", 0.2378, 0.25, 0.0025]], "relaxed_in": "r²SCAN", "starting_structure": "a calculated one from the Alexandria database"}, "ground_state": {"method": "r²SCAN", "program": "our DFT code", "energy_above_hull_meV_per_atom": 58, "magnetic_order": "antiferromagnetic"}, "notes_on_the_results": {"notes": ["The remaining notes are on the crystal's structure and ground state.", "Without a U, the gap in r²SCAN of a compound with moments on an open d shell can be several times too narrow."]}, "run_times": {"this_property": ["Our DFT code, r²SCAN single point with Bader charges (28 atoms, 150 k-points, spin-polarised): 1.8 min on 16 vCPUs (AMD EPYC)."]}}